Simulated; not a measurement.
{"formula": "Zr3Pt3ZnAl2", "space_group": "Amm2", "property": "plasma frequency and Fermi velocity", "method": {"name": "r²SCAN", "program": "The DFT code and BoltzTraP2 26.3.1", "known_error": "In our tests on 28 metals, its plasma frequencies missed the measured ones by 13% in the median and were mostly too high, most of all in the magnets Fe and FeSn, at 1.7 and 2.6 times the measured."}, "notes": ["BoltzTraP2 interpolated the bands from 230 irreducible k-points. The sums over the Fermi surface are at 300 K, without spin–orbit coupling. The plasma frequency is Drude's, unscreened. All electrons are taken to have one mean free path λ, which isn't calculated. Correlations that make electrons heavier are left out."], "structure": {"cell": {"a": 3.595, "b": 12.276, "c": 7.186}, "sites": [["Zr", "2a", 0, 0, 0], ["Zr", "4d", 0, 0.1973, 0.3873], ["Pt", "2a", 0, 0, 0.5968], ["Pt", "4e", 0.5, 0.1702, 0.0855], ["Zn", "2b", 0.5, 0, 0.3253], ["Al", "4e", 0.5, 0.1274, 0.721]], "relaxed_in": "r²SCAN", "starting_structure": "a calculated one from the Open Quantum Materials Database"}, "values": {"plasma_frequency_eV": 3.47, "rms_fermi_velocity_1e5_m_per_s": 3.86, "resistivity_times_mean_free_path_1e-16_ohm_m2": 18.7, "lowest_plasma_frequency_eV": 1.33, "highest_plasma_frequency_eV": 5.55, "resistivity_times_mean_free_path_along_best_axis_1e-16_ohm_m2": 8.04, "resistivity_times_mean_free_path_along_worst_axis_1e-16_ohm_m2": 79.6}, "ground_state": {"method": "r²SCAN", "program": "dft", "energy_above_hull_meV_per_atom": 0, "magnetic_order": "none"}, "notes_on_the_results": {"notes": ["The plasma frequency is 5.55 eV along a, 1.91 along c and 1.33 along b, with a root mean square of 3.47. On their own k-mesh, these sums have 0.55 states per eV and atom at the Fermi level.", "The resistivity times λ is 8.04 × 10⁻¹⁶ Ω m² along a, 42.4 along c and 79.6 along b, with a harmonic mean of 18.7."]}, "run_times": {"this_property": ["r²SCAN single point with band energies (9 atoms, 324 k-points, bands at 92 k-points): 24 s on 4 vCPUs (AMD EPYC).", "r²SCAN single point with band energies, 2 runs (9 atoms, 324 k-points): 12 s (bands at 230 k-points) and 21 s (bands at 320 k-points) on 16 vCPUs (AMD EPYC).", "BoltzTraP2, band interpolation and Boltzmann transport, 2 runs (9 atoms, 6 bands): 3 s (92 irreducible k-points) and 4 s (230 irreducible k-points) on 4 vCPUs (Intel Xeon).", "Together these used 11 vCPU-minutes."]}}